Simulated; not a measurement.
{"formula": "CaAgSn3", "space_group": "Cmmm", "property": "orbital make-up of the electronic states", "method": {"name": "r²SCAN, with Löwdin's projections of the states", "program": "our DFT code", "known_error": "In our tests on 61 crystals, our DFT code and VASP agreed within 0.05 eV on a centre and 1 point on a share nine times in ten, but another choice of orbitals often changes a share by 10 to 60% of itself, and typically moves a centre by 0.1 eV, or by 0.3 for an early metal's d and 0.7 for a metal's p."}, "notes": ["Our DFT code projects the states on free atoms' orbitals, made orthogonal by Löwdin's method, and our own script averages over energy, so counts and shares are approximate.", "A shell's centre is the mean energy of the middle 80% of its filled states, over all its element's atoms, and its marks are the means around their 10% and 90% points. Its count includes its share of the bonds, so a formally empty shell has one too.", "Energies are from the Fermi level, and states are counted down to −12 eV, or −17 for Sn 5s and Sn 5p. A shell may have gaps between its marks, so its centre is a mean and needn't be a level. Weight in a distant band can pull a mark far out, and the centre too.", "Densities of states are of both spins, and are converged to about 5%, except beside narrow peaks and in dips. Those at the Fermi level are averaged over about 0.1 eV, so beside a steep edge they take in its tail.", "The rest of the states lies in shells that aren't named, such as most elements' outer s, or in no orbital, as between the atoms. Most metals' empty p shells aren't projected on, so their neighbours' counts and shares take in part of that weight.", "The empty d shell of Ca is projected on for the shares, and not for the counts.", "The d shell of Ca is wide enough to take in part of the neighbours' states, so its weight at the Fermi level can be too high.", "These states are calculated without spin–orbit coupling, which would split Sn 5p.", "The remaining notes are on the crystal's structure and ground state.", "r²SCAN puts grey tin, the reference for Sn, about 0.1 eV per atom too far below white tin, the metal (against the real difference in Mehl et al., arXiv:2010.07168). So a metal's formation energy can be about 0.1 eV too high for each Sn atom, as our fit to measured intermetallics also finds, with a wide scatter. That changes its energy above the hull only where elemental Sn is a competing phase."], "values": {"filled_shells": {"Ag 4d": {"electrons_per_atom": 9.8, "centre_eV": -5.88, "lower_mark_eV": -6.7, "upper_mark_eV": -4.8}, "Sn 5s": {"electrons_per_atom": 1.5, "centre_eV": -7.66, "lower_mark_eV": -10.0, "upper_mark_eV": -2.9}, "Sn 5p": {"electrons_per_atom": 3.0, "centre_eV": -3.04, "lower_mark_eV": -7.3, "upper_mark_eV": -0.8}}, "states_at_the_fermi_level_per_eV_per_atom": 0.3, "mean_states_per_eV_per_atom_in_ranges_from_the_fermi_level": {"−1.5 to 0 eV": 0.36, "−0.3 to 0 eV": 0.35, "0 to 0.3 eV": 0.31, "0 to 1.5 eV": 0.44}, "shares_at_the_fermi_level_percent": {"Sn 5p": 58, "Ca 3d": 18, "Sn 5s": 12, "Ag 4d": 4, "the rest": 8}, "states_at_the_fermi_level_per_eV_per_atom_of_its_element": {"Ca 3d": 0.28, "Ag 4d": 0.054, "Sn 5s": 0.063, "Sn 5p": 0.29}}, "structure": {"cell": {"a": 4.631, "b": 25.432, "c": 4.612}, "sites": [["Ca", "4i", 0, 0.1695, 0], ["Ag", "4j", 0, 0.3839, 0.5], ["Sn", "4i", 0, 0.4439, 0], ["Sn", "4j", 0, 0.0565, 0.5], ["Sn", "4j", 0, 0.2807, 0.5]], "relaxed_in": "r²SCAN", "starting_structure": "a calculated one from the Alexandria database"}, "ground_state": {"method": "r²SCAN", "program": "our DFT code", "energy_above_hull_meV_per_atom": 101, "magnetic_order": "none"}, "notes_on_the_results": {"notes": ["Within 1.5 eV of the Fermi level the density of states, per eV and atom and averaged over about 0.1 eV, is highest (0.57) at +1.30 eV. Within 1.5 eV of the Fermi level it is lowest (0.27) at −0.55 eV."]}, "run_times": {"this_property": ["Our DFT code, r²SCAN single point with density of states, 2 runs (10 atoms, 8×8×8 k-mesh, 3,150-point k-mesh for the density of states): 60 to 67 s each on 16 vCPUs (Intel Xeon).", "Of these, the runs added for the analysis of the shells (methods run: r²SCAN) used 18 vCPU-minutes.", "Of these, the runs added for the analysis of the Fermi level (methods run: r²SCAN) used 16 vCPU-minutes.", "A calculation may also rest on runs that weren't added for it."]}}